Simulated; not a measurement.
{"property": "binding energies and charge levels of a defect pair", "host": "rock-salt MgO", "formula": "MgO", "space_group": "Fm-3m", "defect": "Li on a site of Mg next to Ti on a site of Mg", "symbol": "Li_Mg–Ti_Mg", "method": "The defects' values and the gaps are calculated by DFT, and not measured. The main ones are the hybrid HSE06's, with PBE0's and r²SCAN's beside them where those were obtained. The program is the DFT code, a plane-wave PAW code, at 420 eV, with one mean-value k-point in each supercell. In every functional the cell is held at r²SCAN's lattice, and the host's sites and the distances between them are r²SCAN's. At each charge r²SCAN relaxed many starts in the small cell (sites, bonds made or broken, spins and random moves), and the best of those in the main cell. HSE06 then relaxed the best few at the charges that might be stable, with further starts where a carrier might settle on one atom. PBE0, whose gap is wider, relaxed HSE06's lowest states again. Charged cells have Kumagai and Oba's correction (Phys. Rev. B 89, 195205), by our own code, with the static permittivity. Band edges are the perfect crystal's in the same functional, a hybrid's from a coarse mesh plus r²SCAN's change to a fine one, and they aren't shifted to the measured gap. As a check of the size, r²SCAN's lowest structures were relaxed again in the large cell. There is no spin–orbit coupling, dispersion term or vibrational energy. Each run's spin is collinear and fixed. Open shells with no net spin were tried only on dangling bonds in a covalent crystal, or where some moments had turned over by themselves. Holes on separate anions were mostly tried only with parallel spins, so their net spin is undecided.", "known_error": "Against 60 measured levels of pairs, most of them in Si and none a deep one in an oxide, this method's HSE06 missed by 0.09 eV on average and by at most 0.42, so close levels or spins may be in the wrong order, and 14 of the 60 came out metastable or at or beyond a band's edge. Against 18 measured binding energies HSE06 missed by 0.21 eV on average and by at most 0.74, nearly always binding too strongly. Other functionals' values weren't checked against measurements. Levels in wide-gap oxides and nitrides are probably less sure, since they move with the share of exact exchange. The large cell moved about 95% of r²SCAN's levels and bindings by 0.09 eV or less, though it tends to move a layered host's further. Searching 61 defects again, with three times the random moves, found a lower state in HSE06 for 5 of them, by 0.2 to 0.5 eV, and at 7 of 183 stable charges.", "definitions": "The two parts are nearest neighbours of their kinds of site, and an interstitial lies beside its partner or on an atom beside it. A binding energy is the separate parts' energy less the pair's, so it's positive where they attract. At a fixed charge the parts share it in the cheapest way that their counted states allow, which may leave a hole (h⁺) or an electron (e⁻) to the crystal. At a given Fermi level each has its own stable charge, and electrons come and go at that level. A neutral defect is the lowest of its neutral state and its charged ones with their carriers given to the crystal, at the band's edge or self-trapped. Each charge has the lowest sites, shape and spin that were found for it, so a level may join states on unlike sites. Levels are thermodynamic. Stable charges, structures and unlabelled values are HSE06's. A level at or just beyond an edge is of a localised state, and may lie inside the real gap, above all where HSE06's is too narrow. Another functional's values are for the same charges, from its own valence band, and may lie outside its own gap. They're left out where no such state was obtained in it, or its lowest isn't counted. A state isn't counted if a carrier has over 30% of its weight spread on the far half of the atoms, so shallow, hydrogen-like levels are missing, and such a donor or acceptor shows as charged across the gap. Nor is one in which the host breaks down at an extreme charge, by joining its anions with more holes than the parts bring or by further atoms leaving their sites, though most that have a milder charge's shape do count, as do most pairs with v_O at +2. Such states weren't searched in full. A state's energy is its cell's less the perfect cell's, with its electrons exchanged at the valence band's top and no reservoir for its atoms. Its nearest atoms are in Å from its middle. An atom's moment is the spin in its share of the cell, which can be a neighbour's dangling bond's. A small v is a vacancy.", "notes_with_values_in_HSE06_unless_they_name_another_method": [], "band_gap_eV": {"HSE06": 6.54, "PBE0": 7.28, "r2SCAN": 5.68}, "binding_energies": {"at_fixed_charge": [{"reaction": "Li_Mg(-1) + Ti_Mg(+2) → Li_Mg–Ti_Mg(+1)", "binding_eV": {"HSE06": 0.99, "PBE0": 1.0, "r2SCAN": 1.02, "r2SCAN_in_the_large_cell": 0.99}}, {"reaction": "Li_Mg(-1) + Ti_Mg(+1) → Li_Mg–Ti_Mg(0)", "binding_eV": {"HSE06": 0.54, "PBE0": 0.54, "r2SCAN": 0.55, "r2SCAN_in_the_large_cell": 0.53}}, {"reaction": "Li_Mg(-1) + Ti_Mg(0) → Li_Mg–Ti_Mg(-1)", "binding_eV": {"HSE06": 0.08, "PBE0": 0.08, "r2SCAN": 0.09, "r2SCAN_in_the_large_cell": 0.09}}], "by_fermi_level_in_HSE06": [{"fermi_level": "the valence band's top", "reaction": "Li_Mg(+1) + Ti_Mg(+2) + 2 e⁻ → Li_Mg–Ti_Mg(+1)", "binding_eV": {"HSE06": 0.59}}, {"fermi_level": "mid-gap", "reaction": "Li_Mg(-1) + Ti_Mg(+1) → Li_Mg–Ti_Mg(+1) + e⁻", "binding_eV": {"HSE06": 0.8}}, {"fermi_level": "the conduction band's bottom", "reaction": "Li_Mg(-1) + Ti_Mg(0) → Li_Mg–Ti_Mg(-1)", "binding_eV": {"HSE06": 0.08}}], "between_neutral_defects_in_HSE06": {"binding_eV": {"HSE06": 5.11}, "with_their_carriers_in_the_crystal": []}, "further_apart_in_r2SCAN": {"charge": 1, "about": "Some pairings beyond nearest neighbours, on the nearest pair's kinds of site, each relaxed once at its spin, with no search. A negative energy means that it's bound more strongly.", "pairings": [{"sites_apart_Å": 4.21, "energy_above_the_nearest_pair_eV": {"r2SCAN": 0.1}}]}}, "stable_charges_in_HSE06": [1, 0, -1], "charge_transition_levels": [{"transition": "(+1/0)", "above_valence_band_eV": {"HSE06": 3.54, "PBE0": 3.91, "r2SCAN": 3.07, "r2SCAN_in_the_large_cell": 3.06}, "below_conduction_band_in_HSE06_eV": 3.0}, {"transition": "(0/-1)", "above_valence_band_eV": {"HSE06": 5.41, "PBE0": 5.79, "r2SCAN": 4.69, "r2SCAN_in_the_large_cell": 4.68}, "below_conduction_band_in_HSE06_eV": 1.13}], "parts_alone": {"Li_Mg": {"stable_charges_in_HSE06": [1, 0, -1], "charge_transition_levels": [{"transition": "(+1/0)", "above_valence_band_eV": {"HSE06": 0.03, "PBE0": 0.39}, "below_conduction_band_in_HSE06_eV": 6.51}, {"transition": "(0/-1)", "above_valence_band_eV": {"HSE06": 0.38, "PBE0": 0.74}, "below_conduction_band_in_HSE06_eV": 6.16}]}, "Ti_Mg": {"stable_charges_in_HSE06": [2, 1, 0], "charge_transition_levels": [{"transition": "(+2/+1)", "above_valence_band_eV": {"HSE06": 3.08, "PBE0": 3.45, "r2SCAN": 2.6, "r2SCAN_in_the_large_cell": 2.61}, "below_conduction_band_in_HSE06_eV": 3.46}, {"transition": "(+1/0)", "above_valence_band_eV": {"HSE06": 4.95, "PBE0": 5.34, "r2SCAN": 4.23, "r2SCAN_in_the_large_cell": 4.23}, "below_conduction_band_in_HSE06_eV": 1.59}]}}, "states": [{"method": "HSE06", "charge": 2, "stable_for_fermi_levels_eV": null, "net_spin_μB": 1, "structure": "One Ti lies on a 6-fold site of Mg, with 6 O at 1.92 to 2.04 Å. One Li lies on a 6-fold site of Mg, with 6 O at 1.95 to 2.32 Å. Those two atoms are 3.02 Å apart. Its largest moments, in μB, are 0.67 on O.", "energy_eV": {"HSE06": 1141.734}, "of_which_Kumagai_Oba_correction_eV": 0.68}, {"method": "HSE06", "charge": 1, "stable_for_fermi_levels_eV": [0.0, 3.54], "net_spin_μB": 0, "structure": "One Ti lies on a 6-fold site of Mg, with 6 O at 1.91 to 2.05 Å. One Li lies on a 6-fold site of Mg, with 6 O at 2.05 to 2.25 Å. Those two atoms are 3.02 Å apart.", "energy_eV": {"HSE06": 1141.422}, "of_which_Kumagai_Oba_correction_eV": 0.181, "nearest_atoms": ["Ti 1.07 0.00 1.07", "Li -1.07 0.00 -1.07", "O -0.84 0.00 1.17", "O 1.17 0.00 -0.84", "O 1.12 -1.98 1.12", "O 1.12 1.98 1.12", "O 1.13 0.00 3.12", "O -0.97 0.00 -3.12", "O 3.12 0.00 1.13", "O -3.12 0.00 -0.97", "O -0.97 2.15 -0.97", "O -0.97 -2.15 -0.97", "Mg -3.06 0.00 -3.05", "Mg -0.99 2.08 -3.06", "Mg -0.99 -2.08 -3.06", "Mg -3.06 2.08 -0.99", "Mg -3.06 -2.08 -0.99"]}, {"method": "HSE06", "charge": 0, "stable_for_fermi_levels_eV": [3.54, 5.41], "net_spin_μB": 1, "structure": "One Ti lies on a 6-fold site of Mg, with 6 O at 1.97 to 2.13 Å. One Li lies on a 6-fold site of Mg, with 6 O at 2.08 to 2.24 Å. Those two atoms are 3.00 Å apart. Its largest moments, in μB, are 0.88 on Ti.", "energy_eV": {"HSE06": 1144.959}, "of_which_Kumagai_Oba_correction_eV": 0, "nearest_atoms": ["Ti -1.07 -1.05 0.00", "Li 1.07 1.05 0.00", "O -1.17 0.92 0.00", "O 0.98 -1.15 0.00", "O -1.11 -3.12 0.00", "O 3.15 1.00 0.00", "O -1.10 -1.09 -2.09", "O -1.10 -1.09 2.09", "O 0.99 3.15 0.00", "O -3.20 -1.10 0.00", "O 0.99 1.00 2.16", "O 0.99 1.00 -2.16", "Mg 3.07 3.08 0.00", "Mg 3.07 1.01 -2.07", "Mg 3.07 1.01 2.07", "Mg 1.00 3.08 2.07", "Mg 1.00 3.08 -2.07", "Mg 3.09 -1.06 0.00"]}, {"method": "HSE06", "charge": -1, "stable_for_fermi_levels_eV": [5.41, 6.54], "net_spin_μB": 2, "structure": "One Ti lies on a 6-fold site of Mg, with 6 O at 2.11 to 2.20 Å. One Li lies on a 6-fold site of Mg, with 6 O at 2.13 to 2.20 Å. Those two atoms are 2.97 Å apart. Its largest moments, in μB, are 1.66 on Ti.", "energy_eV": {"HSE06": 1150.367}, "of_which_Kumagai_Oba_correction_eV": 0.177, "nearest_atoms": ["Ti -1.05 -1.05 0.00", "Li 1.05 1.05 0.00", "O 1.06 -1.14 0.00", "O -1.15 1.06 0.00", "O 3.18 1.02 0.00", "O 1.02 3.18 0.00", "O 1.02 1.02 -2.15", "O 1.02 1.02 2.16", "O -1.09 -3.22 0.00", "O -3.22 -1.09 0.00", "O -1.08 -1.08 -2.19", "O -1.08 -1.08 2.20", "Mg 3.09 3.09 0.00", "Mg 1.02 3.09 -2.07", "Mg 3.09 1.02 -2.07", "Mg 1.02 3.09 2.07", "Mg 3.09 1.02 2.08", "Mg 1.02 -1.05 -2.08", "Mg -1.05 1.02 -2.08", "Mg 1.02 -1.05 2.09", "Mg -1.05 1.02 2.08", "Mg 3.11 -1.05 0.00", "Mg -1.05 3.11 0.00"]}], "search": {"charges_tried": [-3, -2, -1, 0, 1, 2, 3], "r2SCAN_relaxations_in_the_small_cell": 215, "r2SCAN_relaxations_in_the_main_cell": 15, "HSE06_relaxations": 8}, "host_crystal": {"lattice": "relaxed in r²SCAN", "primitive_cell_Å": ["2.1022 -2.1022 0.0000", "-2.1022 0.0000 -2.1022", "2.1022 2.1022 0.0000"], "atoms_Å": ["Mg 0.0000 0.0000 0.0000", "O 2.1022 0.0000 0.0000"], "static_permittivity_in_r2SCAN_xx_yy_zz": [9.8, 9.8, 9.8], "supercells": {"small": {"atoms": 78, "nearest_image_Å": 9.9}, "main": {"atoms": 160, "nearest_image_Å": 12.6, "matrix": [[1, 4, 5], [-1, -2, 3], [3, -2, -1]], "k_point": [0.23, -0.23, -0.25]}, "large": {"atoms": 350, "nearest_image_Å": 16}}}, "run_times": ["search of many r²SCAN relaxations, four at a time, in the small cell, 10 runs (78 atoms): 291 to 1,629 s each on 16 vCPUs (AMD EPYC).", "r²SCAN relaxation, in the main cell, 17 runs: 43 to 316 s each on 8 vCPUs (AMD EPYC).", "HSE06 band edges, in the primitive cell (2 atoms): 10 s on 32 vCPUs (AMD EPYC).", "r²SCAN band edges, in the primitive cell, 2 runs (2 atoms): 6 to 21 s each on 32 vCPUs (AMD EPYC).", "HSE06 relaxation, in the main cell, 9 runs: 5 to 20 s each on one H100.", "r²SCAN relaxation, in the large cell, 4 runs: 6 to 9 s each on one H100.", "PBE0 relaxation, in the main cell, 4 runs: 5 to 12 s each on one H100.", "PBE0 band edges, in the primitive cell (2 atoms): 7 s on 32 vCPUs (AMD EPYC)."]}